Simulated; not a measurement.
{"material": "amorphous SiO₂/largely crystalline HfO₂ with an oxide layer of 50% Ca and 50% Zr", "family": "dipole layers between amorphous silica and largely crystalline hafnia", "design": {"dopant": "Zr", "codopant": "Ca", "share": 50}, "added_cations_1e14_per_cm2": {"Ca": 3.63, "Zr": 3.63}, "method": "Learned potentials made this structure. NEP89 quenched the two films, and PET-MAD relaxed them, and then, with every mass set to 25 u, melted the middle of the stack at 5000 K, held it at 3200 K for 4.5 ps, cooled it to 1400 K in 9 ps and then to 100 K, and relaxed it. r²SCAN at 500 eV (PAW, Γ point, dipole correction) then relaxed it for up to 12 steps, towards 0.12 eV/Å. Atoms tagged 0 stayed where the potentials put them, and those tagged 2 moved as one body. The undoped stacks' and crystalline oxides' values were calculated beforehand in the DFT code, with the same PAW files. A threshold shift is the vacuum step of a blank, which is the same stack with a layer of HfO₂, less this stack's.", "check_against_measurements": "This method missed its check: for six elements, differences between mean shifts were 0.32 V off, where 0.25 was allowed and predicting no change gives 0.44. That supports a large change's direction, and not its size. The other quantities are unchecked. No measured shift was compared for Ca. No measured shift was compared for Zr.", "limits": "There is no silicon channel, gate metal or fixed charge, and the layer was put at the interface by hand. The potentials have no explicit long-range electrostatics. PET-MAD's energies favour large dipoles more than r²SCAN's do, so it probably exaggerates differences between layers. The slab's free faces can set its gap. The melt's height is fixed by an assumed volume for each oxide, which the added thickness mostly repeats.", "note": "This is one small glass. Its step scatters from glass to glass by 0.6 to 1.2 V, depending on the layer, so only the mean of many is a prediction. A state's shares are as the DFT code divides it among the atoms, and another division would give other shares.", "zero_of_the_shifts": "The blank only adds HfO₂ to HfO₂, which should shift nothing, yet its vacuum step lies 0.26 ± 0.05 V from that of the stack with no layer, for an unknown cause. So the zero of these shifts is unsure by about that much, and those from the blank were mostly more negative than the measured ones.", "threshold_shift_of_all_cells_V": {"mean": -0.482, "standard_error": 0.075, "cells": 127, "mean_from_the_stack_with_no_layer": -0.213}, "r2SCAN": {"vacuum_step_hafnia_less_silica_eV": 0.323, "slab_gap_eV": 3.789, "highest_filled_state_shares": {"O": 0.95, "Si": 0.0, "Hf": 0.05, "Ca": 0.0, "Zr": 0.0}, "lowest_empty_state_shares": {"O": 0.62, "Si": 0.36, "Hf": 0.0, "Ca": 0.02, "Zr": 0.0}, "threshold_shift_V": -1.941, "largest_force_left_eV_per_angstrom": 0.104, "dopants": {"Ca": {"effective_coordination_number": 4.57, "oxygen_bond_angstrom": 2.325, "share_of_its_oxygens_on_Si": 0.69, "share_of_its_oxygens_on_Hf": 0.25}, "Zr": {"effective_coordination_number": 4.96, "oxygen_bond_angstrom": 2.042, "share_of_its_oxygens_on_Si": 0.61, "share_of_its_oxygens_on_Hf": 0.33}}, "Si_O_Si_bridges": 39, "oxygens_on_one_Si": 18, "O_O_bonds": 0}, "structure_from_the_learned_potentials": {"cell_angstrom": [10.5, 10.5, 29.0], "elements": "O O O O O O Si Si O Si Si O Si Si O O O Si O O O O O Si O Si O O O O O O Si O O Si Si Si O Si O O O O Si O O O Si O O Si Si Si O Si O O O Si O Si O O O Si O O O Si O O O Hf O Hf O O Hf O O O O O Hf Hf O O O O O O Hf O Hf O O O O Hf O O O O O O Hf Hf Hf Hf O O Hf O O O Hf Hf O O O Hf O O O Hf Hf Hf O Hf O O O Hf Hf O O Hf O O O O O Hf Ca O O Zr O O O O Ca Ca Ca O O O O Zr O Zr O Zr", "tags": "01001011010111000000111110000110010111011001010100001110001000111111111121122112221212221211211211112221111212112222212221212222212112111211211111111111111111111111", "positions_angstrom": [[6.141, 8.973, 7.412], [0.005, 3.566, 12.067], [9.391, 1.949, 9.172], [10.166, 5.298, 6.366], [0.958, 7.748, 9.907], [6.963, 2.756, 8.524], [8.311, 3.16, 9.335], [3.178, 0.562, 11.996], [1.742, 6.793, 5.594], [4.315, 8.686, 10.569], [8.683, 5.002, 6.972], [8.872, 0.032, 11.266], [8.932, 3.902, 12.223], [1.622, 2.892, 16.403], [5.403, 3.307, 6.567], [3.148, 7.397, 7.771], [1.824, 9.548, 8.095], [3.17, 6.574, 6.366], [3.683, 3.306, 8.544], [4.172, 9.455, 9.161], [4.617, 0.587, 12.822], [8.416, 3.311, 13.611], [8.003, 7.97, 12.002], [3.466, 3.242, 10.198], [4.224, 7.057, 10.356], [0.199, 6.823, 6.116], [8.494, 9.266, 6.688], [4.538, 7.1, 5.638], [6.724, 8.22, 5.117], [6.646, 6.052, 13.531], [1.824, 0.609, 12.784], [7.877, 6.436, 6.75], [0.592, 8.653, 8.682], [2.042, 3.935, 10.624], [10.077, 9.801, 9.165], [9.024, 0.368, 9.691], [8.484, 9.467, 12.49], [5.639, 9.802, 12.874], [7.638, 0.006, 8.926], [7.442, 6.45, 12.159], [5.641, 9.106, 11.374], [3.407, 5.007, 6.618], [8.854, 4.558, 8.545], [0.99, 5.978, 11.701], [5.357, 8.448, 6.055], [8.752, 5.501, 12.031], [4.016, 9.436, 6.397], [5.121, 8.178, 18.138], [8.147, 7.855, 5.906], [7.968, 3.675, 6.286], [6.979, 1.038, 6.579], [7.304, 10.127, 7.4], [7.272, 5.969, 15.098], [5.171, 5.72, 10.092], [7.191, 10.186, 13.181], [4.506, 4.257, 7.533], [0.11, 7.644, 7.518], [5.345, 5.358, 8.447], [5.095, 8.794, 13.967], [3.329, 9.028, 7.845], [9.567, 7.525, 5.138], [6.842, 2.643, 6.914], [8.097, 3.343, 10.905], [0.097, 3.379, 16.029], [3.11, 9.436, 11.405], [7.767, 0.513, 16.398], [4.576, 4.337, 10.733], [9.054, 0.967, 15.503], [6.555, 6.085, 10.823], [1.37, 4.489, 12.105], [9.785, 9.19, 13.413], [3.46, 1.737, 10.816], [10.324, 3.661, 23.882], [3.305, 9.406, 18.486], [10.389, 7.871, 19.968], [10.322, 10.351, 22.356], [5.072, 9.233, 22.069], [5.056, 5.412, 18.219], [5.087, 6.765, 19.751], [5.072, 6.511, 21.87], [5.073, 3.981, 22.06], [6.82, 3.662, 23.879], [6.788, 7.897, 20.057], [8.572, 9.236, 22.063], [5.048, 1.628, 19.76], [6.822, 5.1, 22.35], [10.325, 6.467, 23.821], [10.32, 1.218, 23.833], [3.407, 5.382, 20.219], [1.571, 9.231, 22.064], [10.254, 5.368, 20.238], [5.005, 2.919, 18.046], [1.571, 7.759, 23.453], [3.293, 0.178, 20.223], [3.376, 4.203, 18.483], [8.573, 3.986, 22.067], [7.174, 4.537, 15.949], [3.67, 9.628, 16.489], [8.57, 8.346, 18.346], [6.796, 9.349, 18.592], [5.08, 1.26, 21.872], [8.572, 6.513, 21.867], [3.319, 8.907, 23.883], [6.786, 9.728, 16.403], [3.393, 7.915, 19.991], [8.6, 3.02, 17.915], [6.81, 4.228, 18.343], [1.572, 2.512, 23.458], [8.584, 6.837, 19.767], [5.072, 7.76, 23.456], [1.58, 5.298, 18.464], [6.813, 5.349, 20.13], [10.324, 5.098, 22.35], [3.323, 6.464, 23.825], [1.577, 6.508, 21.867], [10.32, 8.908, 23.88], [3.322, 10.345, 22.355], [10.467, 9.272, 18.406], [6.821, 6.468, 23.824], [6.822, 8.909, 23.882], [8.573, 1.266, 21.872], [1.543, 1.493, 19.757], [1.574, 3.979, 22.063], [0.649, 6.155, 16.186], [3.323, 3.658, 23.88], [3.323, 5.097, 22.35], [8.571, 7.763, 23.452], [5.074, 2.514, 23.454], [3.325, 1.216, 23.825], [8.553, 1.579, 19.683], [1.568, 1.259, 21.875], [5.081, 0.249, 18.359], [6.86, 1.84, 16.11], [6.822, 10.351, 22.357], [10.276, 4.249, 18.536], [8.324, 0.388, 17.991], [2.766, 4.085, 16.356], [8.573, 2.513, 23.459], [6.912, 0.161, 20.206], [10.212, 0.156, 20.087], [6.827, 1.219, 23.832], [10.275, 2.712, 19.895], [6.846, 2.72, 19.798], [1.64, 6.8, 19.782], [4.543, 1.257, 16.25], [1.662, 8.14, 18.215], [1.419, 7.455, 14.125], [2.227, 5.765, 15.064], [8.817, 6.292, 14.792], [3.265, 2.701, 19.902], [3.814, 6.652, 15.643], [10.368, 9.205, 16.372], [1.138, 8.267, 12.091], [0.666, 0.296, 14.712], [0.559, 5.644, 9.622], [1.506, 2.814, 18.065], [2.202, 4.422, 13.459], [6.63, 7.057, 16.048], [1.587, 0.154, 18.296], [10.247, 7.599, 15.211], [8.599, 5.478, 18.262], [8.568, 3.024, 15.583], [2.205, 1.594, 15.729], [4.982, 8.199, 15.864]]}, "structure_after_r2SCAN": {"cell_angstrom": [10.5, 10.5, 29.0], "elements": "O O O O O O Si Si O Si Si O Si Si O O O Si O O O O O Si O Si O O O O O O Si O O Si Si Si O Si O O O O Si O O O Si O O Si Si Si O Si O O O Si O Si O O O Si O O O Si O O O Hf O Hf O O Hf O O O O O Hf Hf O O O O O O Hf O Hf O O O O Hf O O O O O O Hf Hf Hf Hf O O Hf O O O Hf Hf O O O Hf O O O Hf Hf Hf O Hf O O O Hf Hf O O Hf O O O O O Hf Ca O O Zr O O O O Ca Ca Ca O O O O Zr O Zr O Zr", "tags": "01001011010111000000111110000110010111011001010100001110001000111111111121122112221212221211211211112221111212112222212221212222212112111211211111111111111111111111", "positions_angstrom": [[6.141, 8.973, 7.412], [0.068, 3.759, 11.949], [9.391, 1.949, 9.172], [10.166, 5.298, 6.366], [0.903, 7.775, 9.944], [6.963, 2.756, 8.524], [8.316, 3.159, 9.32], [3.266, 0.639, 11.974], [1.742, 6.793, 5.594], [4.382, 8.721, 10.57], [8.683, 5.002, 6.972], [8.915, 0.147, 11.255], [8.988, 4.039, 12.13], [1.723, 3.15, 16.226], [5.403, 3.307, 6.567], [3.148, 7.397, 7.771], [1.824, 9.548, 8.095], [3.17, 6.574, 6.366], [3.683, 3.306, 8.544], [4.172, 9.455, 9.161], [4.719, 0.678, 12.766], [8.431, 3.578, 13.524], [8.125, 8.09, 11.836], [3.511, 3.314, 10.199], [4.273, 7.095, 10.376], [0.199, 6.823, 6.116], [8.494, 9.266, 6.688], [4.538, 7.1, 5.638], [6.724, 8.22, 5.117], [6.737, 6.173, 13.343], [1.903, 0.668, 12.747], [7.877, 6.436, 6.75], [0.592, 8.653, 8.682], [2.135, 4.058, 10.656], [10.077, 9.801, 9.165], [9.035, 0.385, 9.671], [8.558, 9.558, 12.448], [5.704, 9.866, 12.808], [7.638, 0.006, 8.926], [7.532, 6.586, 11.991], [5.732, 9.192, 11.296], [3.407, 5.007, 6.618], [8.854, 4.558, 8.545], [1.156, 6.12, 11.891], [5.357, 8.448, 6.055], [8.855, 5.637, 11.761], [4.016, 9.436, 6.397], [5.208, 8.512, 17.981], [8.147, 7.855, 5.906], [7.968, 3.675, 6.286], [6.979, 1.038, 6.579], [7.304, 10.127, 7.4], [7.369, 6.205, 14.912], [5.211, 5.765, 10.068], [7.251, 10.224, 13.154], [4.506, 4.257, 7.533], [0.11, 7.644, 7.518], [5.345, 5.358, 8.447], [5.1, 8.832, 13.835], [3.329, 9.028, 7.845], [9.567, 7.525, 5.138], [6.842, 2.643, 6.914], [8.129, 3.394, 10.881], [0.237, 3.547, 15.675], [3.209, 9.506, 11.412], [7.858, 0.768, 16.234], [4.663, 4.376, 10.724], [9.142, 1.205, 15.331], [6.64, 6.197, 10.67], [1.507, 4.586, 12.132], [9.853, 9.302, 13.365], [3.508, 1.806, 10.8], [10.394, 4.091, 23.71], [3.358, 9.773, 18.32], [10.46, 8.258, 19.82], [10.392, 10.781, 22.184], [5.143, 9.663, 21.897], [5.158, 5.773, 18.052], [5.16, 7.139, 19.593], [5.142, 6.941, 21.698], [5.143, 4.411, 21.888], [6.891, 4.092, 23.707], [6.846, 8.297, 19.924], [8.642, 9.666, 21.892], [5.129, 2.002, 19.576], [6.892, 5.53, 22.178], [10.395, 6.897, 23.65], [10.39, 1.648, 23.661], [3.494, 5.779, 20.038], [1.642, 9.661, 21.893], [10.333, 5.778, 20.062], [5.1, 3.271, 17.864], [1.642, 8.189, 23.281], [3.366, 0.584, 20.04], [3.482, 4.574, 18.295], [8.644, 4.416, 21.896], [7.277, 4.816, 15.813], [3.743, 9.909, 16.317], [8.622, 8.694, 18.197], [6.858, 9.716, 18.459], [5.15, 1.69, 21.7], [8.643, 6.943, 21.695], [3.39, 9.337, 23.712], [6.846, 10.014, 16.258], [3.467, 8.312, 19.821], [8.742, 3.368, 17.717], [6.894, 4.604, 18.166], [1.643, 2.942, 23.286], [8.642, 7.21, 19.607], [5.142, 8.19, 23.284], [1.676, 5.644, 18.317], [6.897, 5.752, 19.954], [10.395, 5.528, 22.178], [3.393, 6.894, 23.654], [1.647, 6.938, 21.696], [10.391, 9.338, 23.708], [3.392, 10.775, 22.183], [10.519, 9.63, 18.29], [6.892, 6.898, 23.652], [6.893, 9.339, 23.71], [8.644, 1.696, 21.7], [1.609, 1.875, 19.583], [1.644, 4.409, 21.892], [0.657, 6.284, 16.057], [3.394, 4.088, 23.709], [3.394, 5.527, 22.179], [8.642, 8.193, 23.28], [5.144, 2.944, 23.282], [3.395, 1.646, 23.653], [8.643, 1.967, 19.515], [1.639, 1.689, 21.703], [5.143, 0.598, 18.19], [6.972, 2.112, 15.967], [6.893, 10.781, 22.185], [10.373, 4.639, 18.4], [8.412, 0.719, 17.831], [2.851, 4.358, 16.224], [8.643, 2.943, 23.287], [6.974, 0.575, 20.03], [10.279, 0.555, 19.923], [6.897, 1.649, 23.661], [10.346, 3.117, 19.766], [6.943, 3.113, 19.598], [1.722, 7.175, 19.613], [4.673, 1.55, 16.084], [1.719, 8.49, 18.047], [1.522, 7.765, 14.153], [2.27, 5.983, 14.934], [8.902, 6.534, 14.547], [3.328, 3.088, 19.689], [3.832, 6.854, 15.631], [10.404, 9.463, 16.263], [1.24, 8.46, 12.1], [0.82, 0.495, 14.723], [0.115, 5.778, 10.019], [1.485, 3.144, 17.871], [2.327, 4.427, 13.479], [6.729, 7.332, 15.811], [1.644, 0.505, 18.134], [10.303, 7.821, 15.159], [8.678, 5.84, 18.093], [8.688, 3.272, 15.497], [2.379, 1.848, 15.628], [5.014, 8.398, 15.79]]}, "run_times": ["melt and quench of 2 cells with the learned potential PET-MAD, 64 runs (164 atoms): 1,963 to 5,732 s each on 4 vCPUs (AMD EPYC, Intel Xeon).", "r²SCAN relaxation, 127 runs (164 atoms): 104 to 916 s each on 16 vCPUs (AMD EPYC, Intel Xeon).", "HSE06 single point, 4 runs (164 atoms): 477 to 692 s each on 16 vCPUs (AMD EPYC, Intel Xeon)."]}